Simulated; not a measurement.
{"kind": "the pinning of a ferroelectric domain wall by a point defect", "material": "Hf₀.₅Zr₀.₅O₂ (ordered, in planes that alternate along c)", "phase": "the polar orthorhombic phase (Pca2₁), with its long axis a, its polar and spacer layers of oxygen stacked along b, and its polar axis c. Its non-polar parent is taken as the cubic fluorite", "condition": "a bulk crystal strained across its polar axis, by −2% in both directions, with c relaxed, as in a film", "wall": "180° wall on (010), with the tetragonal pattern kept and the polar layers in register", "domains": "B is A under the operation (−a,b,−c) about a cation's site of the cubic fluorite. The tetragonal pattern is the oxygen columns' alternating shift along a.", "route": "As the wall moves, each oxygen stays within its own tetrahedron of cations.", "defect": "Zr in place of Hf, neutral", "site": "at (0, 0, 0) of the non-polar parent's cell", "method": "Plane-wave PAW DFT at 0 K, with no applied field and no zero-point energy, in our DFT code, whose builds are named with the runs below. The main method is r²SCAN+rVV10, on whose forces the structures were relaxed. The periodic cell has 264 sites and two walls, and is 54 Å long. Its vectors are held at the clean cell's, midway through a step. The defect repeats every 7.3 Å along the wall, one to 53 Å², and every energy is for that area. One wall was put at 4 places, 4.9 Å apart. At each, the defect began on its own site, wherever the switching had carried that, and its diffusion wasn't searched. Deep in a domain the defect lies 13.6 Å or more from either wall. Each time DFT relaxed it, the learned potential PET-MAD then relaxed 11 shaken copies, and DFT tried the lowest other forms that it found, and those from the wall's other places, if any. PET-MAD also relaxed up to 8 starts each time with one nearby oxygen moved by about 1 Å. DFT tried up to three low forms from those, and any like forms from the other places, short of a hop, which lowered none of the structures. A wall's stated distance leaves out any slide or lean of under a fifth of a step. At its lowest place, the host's moves and any empty site count from a clean cell whose wall lies only about there, which can shift them by 0.1 Å or more. A climbing elastic band joins each place to the next. It began on the clean wall's path, and on another too where PET-MAD found a lower one from other orders of the moving rows. The values in r²SCAN, PBEsol, LDA and HSE06 are single points on the main method's structures, stretched to each one's own lattice, which tend to agree better than separate relaxations would. At this wall the LDA can favour the form halfway through a step, where it usually has no point. So its barriers, which count from a band's ends, can lie far under its highest climbs, as they did by 21 to 69% in three alloys that are rich in Zr. Our DFT code's energies are on a shifted 2×2×1 k-mesh, at a cutoff of 540 eV (510 in HSE06). Its search for lower electronic states was on for each of those points, which were closed shells, without spin.", "numerical_checks": "For 55 cases in AlN, GaN and ZnO, a cell of 1.5 or 2 times the area, with longer columns, changed 54 bindings by 0.012 eV on average (7% of their mean size, and 0.15 eV at most, though some under 0.04 eV rose by half or more), and one by 0.22 eV, or 46% (GaN's N vacancy with a charge of +3, which took another form in the wider cell). But the barrier through the defect, less the clean wall's, fell in 46 of the 47 that have one, on average by about 100% of its mean size, and in nine enough to change its sign. For three defects in PbTiO₃, at 2.25 times the area, those two changes were 27% and 87%. For six at HfO₂'s Pbca wall, at twice the area, they were 7% and 104%, and for a charged vacancy the second changed sign. At another of HfO₂'s (010) walls three bindings fell by 8 to 38%, most for a charged vacancy that had held the wall partway through a step. So barriers, and such bindings, hold only for the cell that is named. Other walls of fluorites, and the niobates, hadn't been compared so. In 16 cases VASP's bindings on the same structures differed by 4% on average. Three times as many shaken copies changed none of 15 defects in AlN, HfO₂ and PbTiO₃ by over 1 meV, but shakes can miss a lower form altogether. Only fluorites can have had such starts, and the method says if they did. ", "series": ["The 180° wall on (010), with the tetragonal pattern kept and the polar layers in register, moving so that each oxygen stays within its own tetrahedron of cations, in Hf₀.₅Zr₀.₅O₂ (ordered, in planes that alternate along c), a bulk crystal strained across its polar axis, by −2% in both directions, with c relaxed, as in a film, with a defect at (0, 0, 0) of the non-polar parent's cell, in a supercell of 264 sites, changing the defect", "The 180° wall on (010), with the tetragonal pattern kept and the polar layers in register, moving so that each oxygen stays within its own tetrahedron of cations, in Hf₀.₅Zr₀.₅O₂ (ordered, in planes that alternate along c), with Zr in place of Hf, neutral, at (0, 0, 0) of the non-polar parent's cell, changing the biaxial strain"], "lab_check": "No measured wall energy, barrier or binding energy was found for HfO₂ or ZrO₂, so these values are unchecked. Of the first twelve 180° walls calculated in Hf₀.₅Zr₀.₅O₂, the main method's lowest is the one that is locally Pbca, which is the one that has been imaged (PMC8814215). That is a weak test, since earlier calculations agree. A preprint's line scans find more La at two of HfO₂'s walls than in the domains (arXiv:2603.15041), and our mark, set beforehand, was that La paired with a vacancy binds by over 0.05 eV at more than half of the walls. It does so at four of the six that were calculated, one of them by only 0.07 eV, and the other two give no binding, since the vacancy hops. That too is weak, as it tests only a sign, and our rule for telling a hop was settled after those runs.", "frame": "The wall lies in the xy plane, with the domain A above it and B below, and a step moves it upwards, so that B grows. From the non-polar parent, A's cations are shifted against its anions towards +x, and B's towards −x, and at a 90° wall both towards +z as well. A row is a line of atoms along x.", "meanings": "The binding energy is how far the lowest of the wall's places lies below the defect deep in the domain that it prefers. It's about zero or negative for a defect that repels the wall. The highest climb is the largest rise from any place to a later one as the wall passes, where steps beyond those calculated are taken to have the clean barrier.", "binding_energy_eV": {"r²SCAN+rVV10": 0.076, "r²SCAN": 0.073, "PBEsol": 0.066, "LDA": 0.079, "HSE06": 0.057}, "energy_deep_in_B_less_that_deep_in_A_eV": {"r²SCAN+rVV10": -0.001, "r²SCAN": -0.001, "PBEsol": -0.001, "LDA": -0.001, "HSE06": -0.001}, "clean_wall's_barrier_eV": {"r²SCAN+rVV10": 0.115, "r²SCAN": 0.076, "PBEsol": 0.129, "LDA": 0.204, "HSE06": 0.096}, "barrier_of_the_step_through_the_defect_upwards_and_downwards_eV": {"r²SCAN+rVV10": [0.165, 0.114], "r²SCAN": [0.124, 0.075], "PBEsol": [0.173, 0.128], "LDA": [0.255, 0.202], "HSE06": [0.134, 0.094]}, "highest_climb_to_pass_the_defect_upwards_and_downwards_eV": {"r²SCAN+rVV10": [0.192, 0.199], "r²SCAN": [0.149, 0.155], "PBEsol": [0.195, 0.2], "LDA": [0.283, 0.291], "HSE06": [0.153, 0.154]}, "agreement": "The methods agree on the sign of the defect's binding energy to the wall, and span 28% of the largest value. The methods agree on the sign of the barrier of the step through the defect, as the mean of its two directions, less the clean wall's, and span 28% of the largest value. The methods agree on the sign of the highest climb to pass the defect, in the harder direction, less the clean wall's barrier, and span 32% of the largest value.", "as_the_wall_passes": {"states": ["defect deep in A", "wall 6.1 Å below the defect", "top of band 1", "wall 1.2 Å below the defect", "top of band 2", "wall 3.7 Å above the defect", "top of band 3", "wall 8.6 Å above the defect", "defect deep in B"], "energies_eV": {"r²SCAN+rVV10": [0.0, 0.007, 0.122, -0.077, 0.088, -0.026, 0.112, -0.003, -0.001], "r²SCAN": [0.0, 0.005, 0.082, -0.074, 0.051, -0.025, 0.072, -0.004, -0.001], "PBEsol": [0.0, 0.004, 0.133, -0.067, 0.106, -0.022, 0.126, -0.003, -0.001], "LDA": [0.0, 0.007, 0.212, -0.079, 0.176, -0.027, 0.201, -0.003, -0.001], "HSE06": [0.0, 0.0, 0.095, -0.059, 0.075, -0.019, 0.092, -0.004, -0.001]}}, "in_r²SCAN+rVV10": {"clean_wall_energy_mJ_per_m2": 432, "single_domain": {"lattice_Å": {"a": 5.146, "b": 4.938, "c": 5.132}, "tensile_stress_GPa": {"a": -10.6, "b": -10.0, "c": 0.0}, "change_of_polarisation_as_the_wall_passes_by_Berry_phases_µC_per_cm2": 120.7}, "deep_in_A": {"Zr in place of Hf": {"distances_to_the_nearest_counter_ions_Å": [2.02, 2.1, 2.11, 2.15, 2.18, 2.19, 2.22, 3.29], "Bader_charge": 2.69}, "furthest_move_of_a_host_atom": "O, by 0.02 Å"}, "deep_in_B": {"Zr in place of Hf": {"distances_to_the_nearest_counter_ions_Å": [2.02, 2.1, 2.11, 2.15, 2.18, 2.19, 2.22, 3.29], "Bader_charge": 2.69}, "furthest_move_of_a_host_atom": "O, by 0.02 Å"}, "at_the_lowest_of_the_wall's_places": {"Zr in place of Hf": {"distances_to_the_nearest_counter_ions_Å": [2.07, 2.07, 2.08, 2.08, 2.28, 2.34, 2.38, 2.41], "Bader_charge": 2.7}, "furthest_move_of_a_host_atom": "O, by 0.02 Å"}}, "from_the_last_filled_level_to_the_first_empty_one_on_the_k-mesh_deep_in_A_deep_in_B_and_at_the_lowest_place_eV": {"r²SCAN+rVV10": [4.46, 4.47, 4.48], "HSE06": [5.57, 5.58, 5.59], "with_the_walls_and_no_defect": {"r²SCAN+rVV10": 4.47, "HSE06": 5.59}}, "structure_in_r²SCAN+rVV10": {"about": "The atoms within 3.9 Å of the defect at the lowest of the wall's places, in Å from it.", "atoms": ["Zr 0.000 0.000 0.000", "O 1.284 -1.040 -1.247", "O -1.325 -1.089 1.165", "O -1.288 1.049 -1.249", "O 1.150 1.119 1.326", "O 1.239 -1.517 1.161", "O 1.276 1.506 -1.255", "O -1.277 -1.570 -1.246", "O -1.410 1.432 1.332", "Zr 2.459 -0.123 2.429", "Hf -0.096 -2.479 2.414", "Hf -0.008 2.545 -2.492", "O 0.671 -0.759 3.421", "Zr 2.558 0.004 -2.495", "Zr -2.579 -0.002 -2.494", "Hf -0.096 2.671 2.414", "Hf -0.006 -2.604 -2.491", "Zr -2.560 2.544 0.000", "Zr -2.677 -0.121 2.428", "Zr 2.572 2.542 0.003", "Zr -2.559 -2.604 0.003", "Zr 2.572 -2.602 0.000"]}, "run_times": ["r²SCAN+rVV10 relaxation of the unit cell in our DFT code, with starts or steps proposed by the learned potential PET-MAD, and its Berry phases, 2 runs (12 atoms): 55 to 97 s each on 8 vCPUs (AMD EPYC).", "r²SCAN+rVV10 relaxations and elastic bands of a clean wall in our DFT code, with starts or steps proposed by the learned potential PET-MAD and a rough term for long-range fields (132 atoms): 8,440 s on 16 vCPUs (Intel Xeon).", "r²SCAN+rVV10 single points in our DFT code, with a search for lower electronic states, 3 runs (132 to 264 atoms): 1,267 to 2,966 s each on 16 vCPUs (AMD EPYC).", "r²SCAN+rVV10 relaxations and elastic bands of the clean wall in the defect's cell, in our DFT code, with starts or steps proposed by the learned potential PET-MAD (264 atoms): 3,837 s on 32 vCPUs (AMD EPYC).", "r²SCAN+rVV10 relaxations of the defect with the wall at one place, in our DFT code, with starts or steps proposed by the learned potential PET-MAD, 6 runs (264 atoms): 367 to 501 s each on 16 vCPUs (AMD EPYC, Intel Xeon).", "r²SCAN+rVV10 relaxations in our DFT code, where the defect's forms at the wall's places differed, from each other's: 7 s on 16 vCPUs (Intel Xeon).", "a search by the learned potential PET-MAD for forms of the defect with one anion moved far, and r²SCAN+rVV10 relaxations in our DFT code of any low ones, 6 runs: 19 to 173 s each on 16 vCPUs (AMD EPYC).", "r²SCAN+rVV10 elastic bands of one step of the wall, in our DFT code, with starts or steps proposed by the learned potential PET-MAD, 3 runs (264 atoms): 2,393 to 5,287 s each on 16 vCPUs (AMD EPYC, Intel Xeon).", "r²SCAN relaxation of the unit cell in our DFT code, with starts or steps proposed by the learned potential PET-MAD, and its Berry phases, 2 runs (12 atoms): 61 to 68 s each on 8 vCPUs (AMD EPYC).", "r²SCAN single points in our DFT code, with a search for lower electronic states, 2 runs (264 atoms): 1,725 to 7,667 s each on 16 vCPUs (AMD EPYC, Intel Xeon).", "PBEsol relaxation of the unit cell in our DFT code, with starts or steps proposed by the learned potential PET-MAD, and its Berry phases, 2 runs (12 atoms): 62 to 100 s each on 8 vCPUs (AMD EPYC).", "PBEsol single points in our DFT code, with a search for lower electronic states, 2 runs (264 atoms): 1,030 to 1,043 s each on 16 vCPUs (AMD EPYC, Intel Xeon).", "LDA relaxation of the unit cell in our DFT code, with starts or steps proposed by the learned potential PET-MAD, and its Berry phases, 2 runs (12 atoms): 55 to 111 s each on 8 vCPUs (AMD EPYC).", "LDA single points in our DFT code, with a search for lower electronic states, 2 runs (264 atoms): 473 to 861 s each on 16 vCPUs (AMD EPYC).", "HSE06 relaxation of the unit cell in our DFT code, with starts or steps proposed by the learned potential PET-MAD, 2 runs (12 atoms): 60 to 75 s each on 8 vCPUs (AMD EPYC).", "HSE06 single points in our DFT code, with a search for lower electronic states, 2 runs (264 atoms): 218 to 392 s each on one H100."]}